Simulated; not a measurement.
{"formula": "Co3Ni8", "space_group": "C2/m", "property": "orbital make-up of the electronic states", "method": {"name": "r²SCAN, with Löwdin's projections of the states", "program": "our DFT code", "known_error": "In our tests on 61 crystals, our DFT code and VASP agreed within 0.05 eV on a centre and 1 point on a share nine times in ten, but another choice of orbitals often changes a share by 10 to 60% of itself, and typically moves a centre by 0.1 eV, or by 0.3 for an early metal's d and 0.7 for a metal's p."}, "notes": ["Our DFT code projects the states on free atoms' orbitals, made orthogonal by Löwdin's method, and our own script averages over energy, so counts and shares are approximate.", "A shell's centre is the mean energy of the middle 80% of its filled states, over all its element's atoms, and its marks are the means around their 10% and 90% points. Its count includes its share of the bonds, so a formally empty shell has one too.", "Energies are from the Fermi level, and states are counted down to −12 eV. A shell may have gaps between its marks, so its centre is a mean and needn't be a level. Weight in a distant band can pull a mark far out, and the centre too.", "Densities of states are of both spins, and are converged to about 5%, except beside narrow peaks and in dips. Those at the Fermi level are averaged over about 0.1 eV, so beside a steep edge they take in its tail.", "The rest of the states lies in shells that aren't named, such as most elements' outer s, or in no orbital, as between the atoms. Most metals' empty p shells aren't projected on, so their neighbours' counts and shares take in part of that weight.", "The remaining notes are on the crystal's structure and ground state.", "r²SCAN puts the magnetic metals Cr, Fe and Co too low in energy beside many of their compounds, so one that has been made can seem unstable, most of all where that element is among its competing phases.", "r²SCAN can give a metal moments that are too large, or that the real one lacks, and can choose the wrong order."], "values": {"filled_shells": {"Co 3d": {"electrons_per_atom": 7.7, "centre_eV": -3.01, "lower_mark_eV": -5.1, "upper_mark_eV": -0.9}, "Ni 3d": {"electrons_per_atom": 8.8, "centre_eV": -2.42, "lower_mark_eV": -4.4, "upper_mark_eV": -0.9}}, "states_at_the_fermi_level_per_eV_per_atom": 0.84, "mean_states_per_eV_per_atom_in_ranges_from_the_fermi_level": {"−1.5 to 0 eV": 1.53, "−0.3 to 0 eV": 0.91, "0 to 0.3 eV": 0.99, "0 to 1.5 eV": 0.84}, "shares_at_the_fermi_level_percent": {"Ni 3d": 62, "Co 3d": 28, "the rest": 10}, "states_at_the_fermi_level_per_eV_per_atom_of_its_element": {"Co 3d": 0.86, "Ni 3d": 0.72}}, "structure": {"cell": {"a": 7.864, "b": 3.468, "c": 8.802, "beta": 104.37}, "sites": [["Co", "2a", 0, 0, 0], ["Co", "4i", 0.4572, 0, 0.1813], ["Ni", "4i", 0.0874, 0, 0.6361], ["Ni", "4i", 0.1833, 0, 0.2708], ["Ni", "4i", 0.2717, 0, 0.9096], ["Ni", "4i", 0.3621, 0, 0.5464]], "relaxed_in": "r²SCAN", "starting_structure": "a calculated one from the Alexandria database"}, "ground_state": {"method": "r²SCAN", "program": "our DFT code", "energy_above_hull_meV_per_atom": 10, "magnetic_order": "ferromagnetic"}, "notes_on_the_results": {"notes": ["Within 1.5 eV of the Fermi level the density of states, per eV and atom and averaged over about 0.1 eV, is highest (2.96) at −1.35 eV. Within 1.5 eV of the Fermi level it is lowest (0.31) at the upper end of that range."]}, "run_times": {"this_property": ["Our DFT code, r²SCAN single point with density of states (11 atoms, 484 k-points, 3,528-point k-mesh for the density of states, spin-polarised): 2.6 min on 16 vCPUs (AMD EPYC)."]}}